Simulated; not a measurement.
{"title": "Electromigration: the electrons' wind on Al as it jumps into a vacancy of Mo3Al", "method": "Plane-wave PAW DFT, at 570 eV with a Fermi–Dirac smearing of 0.1 eV and no spin–orbit coupling, in a cell of 128 sites at the cold lattice. r²SCAN relaxed this named jump's ends, from shaken starts, and its path, by a nudged elastic band of five images that also tried three routes to the side, and searched its start and top for lower electronic states. Other routes through the crystal weren't searched here. On a spline through that band, and with no further relaxation, 15 images (half of them by symmetry) gave self-consistent Hamiltonians on 4×4×4 k-points, which the program projected on s, p and d orbitals on 2×2×2. The highest energy is that of a parabola through the top three. The wind is from our own script, and not from that program. It sets each Hamiltonian into the infinite crystal, solves for the scattered waves at the Fermi level (broadened by 0.06 eV) to all orders, fills them as a current would with one relaxation time for all, and sums their work on the atom and its yielding neighbours. Between images it interpolates the Hamiltonians by a cubic, and takes more points of that wherever the force peaks. PBEsol, RPBE and LAK take the same path, scaled to each one's own volume of the crystal, and start from the same spin state. This is a jump in the bulk, whereas atoms in a thin line mostly move along its boundaries and faces. LAK's energies aren't given.", "our tests": "From cells of 64 sites to ones of 108 or 125, r²SCAN's K changed by 1 to 11% for the own atoms of Al, Cu and Mo, by 9 µΩ·cm (over half of a value near zero) for Rh's, and by 40% for Ni in NiAl. From about 100 sites to twice as many, it changed by 7% for that jump and by 4% for one of Al in CuAl2. Twice as many images changed it by 2% or less for Mn in Cu and Nb in Al3Nb, by 3 and 12 µΩ·cm (17% and nearly all, of values near zero) for Ir in IrAl and Rh in RhSi, and by 6 to 48% for Co in Cu, Rh, Ir, W and Co2Si, whose electronic state seems to switch on the way. A band of 11 images changed it by at most 5% in five crooked jumps, and twice the broadening raised Mo's by 11%. On unrelaxed jumps in PBEsol, a rough second route through the program's own linear response gave the force at the top within about 15% in Cu and Al and 35% in Mo. The single relaxation time is untested, and matters most where electrons and holes nearly cancel.", "lab check": "This method missed its lab check. Against 14 firmly measured effective charges times resistivities, nearly all in noble or simple metals, the main method had the wrong sign in 1 (sodium, whose cold cell distorted), and erred by a factor of 1.7 on average, with a wrong sign counted as tenfold. Against 14 less certain ones it had the wrong sign in 4, and the factor was 3.3. In transition metals its sign was wrong in 3 of 4. Most measurements include the direct force, and laboratories differ severalfold. We found none for Ru, Mo, Rh, Ir, W or a compound.", "host": {"formula": "Mo3Al", "structure": "A15", "space group": "Pm-3n (223)", "a, b and c in r²SCAN, Å": [4.947, 4.947, 4.947]}, "jump": {"sites": "from the Al site to another", "length, Å": 4.28, "in units of a, b and c": [0.5, 0.5, 0.5], "its path, in r²SCAN": "With its copies this jump leads through the whole crystal."}, "result": {"about": "K is the current's work over the whole jump, divided by the jump's length, the charge e and the current density. It's negative where the atom is pushed along the electrons' flow, towards the anode, and K over the metal's resistivity is the wind's part of this jump's effective charge Z*. The field's direct force isn't in it. An element's measured Z* combines all the jumps that carry it through the crystal, and a solute's also has the flow of vacancies around it.", "the wind's coefficient K, in µΩ·cm, for a current along the jump": {"r²SCAN": 143, "PBEsol": 129, "RPBE": 145, "LAK": 159}, "K with the Fermi level 0.05 eV lower and higher, in r²SCAN": [123, 166], "direction": "As calculated, with the current along the jump, the wind pushes it against the electrons' flow in each method, and their range is 21% of their mean. K's real sign may be the opposite, since this method often had the wrong sign against the few, uncertain measurements in transition metals. This record's doubts may reach the sign too.", "the size of its mean force at 10 MA/cm², in r²SCAN, eV/µm": 0.14, "the highest energy over the start, with no current, eV": {"r²SCAN": 7.89, "PBEsol": 7.84, "RPBE": 7.28}, "rates": {"about": "The common logarithm of (kT/h) exp(−E/kT), per second, for this jump once the vacancy is there, with the highest energy as E. The prefactor is assumed, so it may be a power of ten or two off. In our tests, larger cells changed such barriers by up to 7%, or by up to about 2.5 powers of ten at 105 °C.", "105 °C": {"r²SCAN": -92.3, "PBEsol": -91.6, "RPBE": -84.1}, "400 °C": {"r²SCAN": -45.9, "PBEsol": -45.6, "RPBE": -41.4}}}, "along the path, in r²SCAN": {"the atom's progress along the jump at each image, Å": [0.01, 0.25, 0.51, 0.8, 1.11, 1.45, 1.79, 2.14, 2.49, 2.84, 3.17, 3.49, 3.77, 4.03, 4.28], "energy at each image, eV": [0.0, 0.36, 1.32, 2.76, 4.53, 6.24, 7.47, 7.9, 7.47, 6.24, 4.53, 2.76, 1.32, 0.36, 0.0], "K in each stretch between images, µΩ·cm": [71, 61, 59, 86, 145, 230, 292, 292, 229, 145, 86, 59, 61, 72], "its nearest atoms in r²SCAN, Å": {"at the start": ["3 Mo at 2.76", "9 Mo at 2.77"], "at the top": ["3 Mo at 2.30"]}, "the whole defect's resistivity, µΩ·cm per at.%": {"by our script, with Ziman's formula, along the jump": {"at the start": 8.61, "at the middle image": 56.3}, "at the start, as a mean over directions": {"by that formula": 8.6, "by the program's own solver, in r²SCAN": 6.47}}}, "doubts": ["Some of these results are doubtful; see the notes after them."], "series": ["The electrons' wind on the host atoms in conductors for wiring"], "structures, in r²SCAN": {"crystal": {"primitive vectors, Å": [[4.9469, 0.0, 0.0], [0.0, 4.9469, 0.0], [0.0, 0.0, 4.9469]], "atoms, Å": ["Al 0 0 0", "Al 2.4735 2.4735 2.4735", "Mo 1.2367 0 2.4735", "Mo 3.7102 0 2.4735", "Mo 0 2.4735 1.2367", "Mo 0 2.4735 3.7102", "Mo 2.4735 3.7102 0", "Mo 2.4735 1.2367 0"], "supercell, in primitive vectors": [[2, 0, 2], [0, 2, 2], [-2, 0, 2]]}, "the jump's two sites, Å": [[0.0, 0.0, 0.0], [2.4735, 2.4735, 2.4735]], "the atom and its nearest at the start, from its first site": ["Al 0.004 0.004 0.004", "Mo -0.005 2.474 -1.228", "Mo 2.475 -1.229 -0.006", "Mo -1.228 -0.005 2.475", "Mo 0.001 -2.471 1.239", "Mo 1.251 0.051 2.474", "Mo 2.474 1.251 0.052", "Mo 1.239 0.001 -2.472", "Mo -1.235 0.002 -2.47", "Mo -2.471 1.239 0.003", "Mo -2.47 -1.236 0", "Mo 0.051 2.475 1.251", "Mo 0.002 -2.471 -1.235", "Al 2.474 2.474 -2.431", "Al 2.474 -2.432 2.474", "Al -2.432 2.474 2.474", "Al -2.473 -2.473 2.474", "Al 2.474 -2.473 -2.473", "Al -2.472 2.474 -2.473", "Al -2.473 -2.473 -2.473"], "the atom and its nearest at the top, from its first site": ["Al 1.232 1.241 1.237", "Mo -0.394 2.867 1.237", "Mo 1.237 -0.391 2.86", "Mo 2.864 1.236 -0.386", "Mo 0.006 2.473 -1.212", "Mo 0 2.468 3.686", "Mo -1.211 0.005 2.474", "Mo 2.468 3.686 0", "Mo 3.686 0 2.47", "Mo 2.474 -1.213 0.003", "Mo 1.224 4.906 2.458", "Mo -2.434 1.249 0.016", "Mo 2.459 1.225 4.905", "Mo 1.248 0.013 -2.432", "Mo 4.906 2.459 1.225", "Mo 0.015 -2.433 1.248"]}, "notes_on_the_results": {"doubts": ["Our script's resistivity of the defect at rest is 33% above that of the program's own solver, so its models or its single relaxation time may not suit this case."]}, "run_times": ["r²SCAN relaxation of the perfect crystal (8 atoms): 12 s on 8 vCPUs (AMD EPYC).", "r²SCAN relaxations and nudged elastic band in the DFT code (127 atoms): 7,413 s on 16 vCPUs (AMD EPYC).", "r²SCAN single points along a jump, with their models in local orbitals, in the DFT code (127 atoms): 3,667 s on 32 vCPUs (Intel Xeon).", "PBEsol stresses of the perfect crystal, for its volume, in the DFT code (8 atoms): 11 s on 8 vCPUs (AMD EPYC).", "PBEsol single points along a jump, with their models in local orbitals, in the DFT code (127 atoms): 1,396 s on 32 vCPUs (AMD EPYC).", "RPBE stresses of the perfect crystal, for its volume, in the DFT code (8 atoms): 11 s on 8 vCPUs (AMD EPYC).", "RPBE single points along a jump, with their models in local orbitals, in the DFT code (127 atoms): 1,439 s on 32 vCPUs (AMD EPYC).", "LAK stresses of the perfect crystal, for its volume, in the DFT code (8 atoms): 19 s on 8 vCPUs (AMD EPYC).", "LAK single points along a jump, with their models in local orbitals, in the DFT code (127 atoms): 2,529 s on 32 vCPUs (Intel Xeon).", "r²SCAN residual resistivity in the DFT code (127 atoms): 231 s on 16 vCPUs (AMD EPYC)."]}